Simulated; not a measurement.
{"series": "Guests making the same hops into vacancies of amorphous W₃₆Si₁₄N₅₀, in which only the guest changes", "guest": "Sn", "host": "amorphous W₃₆Si₁₄N₅₀", "what": "One Sn atom on a site of W, hopping into a vacancy of that site's element beside it. A real glass needn't diffuse by vacancies, which can close up, above all when it's warm.", "method": "Plane-wave PAW DFT in our DFT code, in neutral cells at the host's own lattice, with a Gaussian smearing of 0.1 eV and no vibrational terms. r²SCAN relaxed the atoms to about 0.025 eV/Å, and ran climbing-image elastic bands to 0.06, at the one k-point (¼, ¼, ¼) and without the program's default test that a top has only one unstable direction. Its energies are single points with a search for lower electronic states, on a shifted 2×2×2 mesh, with a smooth cutoff centred on 510 eV, and are extrapolated to no smearing. PBEsol and RPBE have the same structures, scaled to the host's volume in that functional, with no relaxation or search of their own, so a very low barrier can come out negative. They start from r²SCAN's state, or for a foreign guest from V to Ni afresh, with a moment on it.", "search": "The learned potential PET-MAD-S 1.6 tried 24 random vacancies, each with up to three of its nearest like atoms. 24 stayed open at both ends of a hop with a barrier, and each took its easiest such hop. r²SCAN ran 12 of them for the host's own atom, and these are among those that it confirmed. So they aren't a fair sample of all its sites, and probably favour that atom over a guest. A guest starts from that atom's band. The potential also relaxed three bowed paths for it, and r²SCAN ran the lowest that went another way, if that was about as low. Other neighbours' hops, and the vacancy's way back round the guest, weren't tried.", "definitions": "The substitution energy is that of exchanging a host atom for the guest, with both elements as reservoirs. It and the binding count from any lower state to which the host relaxed once its atom was put back (host_settled_by_eV). A vacancy's formation energy is against its own element too. The binding is positive where the guest makes the vacancy cheaper to form. The barrier is the path's top over its start. The activation over the host's own atom is the guest's barrier, less that atom's on the same hop and less the binding. An element's reference is its crystal, relaxed in each functional: white (β) Sn; body-centred cubic W. A rate is (kT/h) exp(−barrier/kT), with that prefactor assumed, for a guest that is already at the start. It ignores the hop back, and so is no rate of diffusion. Neighbours lie within 0.45 Å of the sum of the two covalent radii. Charges and volumes are Bader's, and are null where the program warned of unstable basins at or beside the guest, and for Be, whose charges proved erratic. Moments are Hirshfeld's, and in a host that is otherwise no magnet a small one on the cell alone may be an artefact. atoms_near lists those within 3.6 Å of the guest, by their x, y and z from it in Å. band is at the one k-point, and gives each image's distance of the guest from its start in Å, and its energy in eV. Of the other bands, an unfinished one was usually stopped as too high, so its top is no saddle, and one to no well ends under 0.05 eV below its top. band's_warnings are the program's own codes. estimated_change_at_a_relaxed_volume_eV comes from the pressures and the bulk modulus, and isn't included in any value.", "lab_check": "This sort of host hasn't been checked. In metallic glasses, changes between guests in the main method's mean activation over the host's own atom missed those in measured activation energies of diffusion by 105% of their size.", "known_errors": "Sites differ, and one guest's barriers in one host scatter by a median 60% of their mean. A missed path leaves a barrier too high. Twice as many bowed paths from another seed moved 48 barriers by a mean of 0.000 eV (0.0% of their mean size). Going from the one k-point to the mesh moved 1309 barriers of voids and vacancies by a mean of 0.05 eV (5% of their mean size), and a 3×3×3 mesh then moved 16 voids' barriers by a mean of 0.02 eV (1% of their mean size). VASP's r²SCAN, on the same structures, differed from 23 barriers by a mean of 0.005 eV (0.5% of their mean size). The test of a top's order left 13 voids' barriers unchanged, 12 of them in metallic glasses. Three more, in trial cells of nitrides, gave no comparison, as the repeat found a lower start. No larger cell was tried.", "the_host": {"cells": "3 periodic cells with no surface, chosen from four or five for a low energy and no strong Bragg peak, though so small a cell can be partly ordered or demixed. Learned potentials quenched them from the melt (NEP89, under 1 GPa, at about 100 K/ps; PET-MAD-S 1.6 at about 200 K/ps), with springs to keep hot anions from pairing. The learned PET-MAD-S 1.6 annealed each briefly and kept whichever of 410 or more local disturbances, swaps of unlike atoms among them, lowered it, and r²SCAN relaxed it to about zero stress. Such a glass can still settle further, and a deposited film can be more porous, less pure or crystalline.", "atoms_in_a_cell": {"N": 56, "Si": 16, "W": 40}, "in_r²SCAN_without_spin": {"density_g_cm3": 10.64, "one_cell's_rough_bulk_modulus_GPa": 210, "states_at_the_Fermi_level_per_eV_and_atom": 0.23}}, "over_the_hops": {"on_W_sites": {"substitution_energy_eV": {"count": 4, "mean": {"r²SCAN": 1.57, "PBEsol": 1.58, "RPBE": 1.57}, "r²SCAN's_range": [1.34, 1.71], "r²SCAN's_standard_error": 0.09, "methods'_agreement_beyond_0.05_eV": {"on_each_member's_sign": {"agree": 4, "disagree": 0}, "on_each_pair's_order": {"agree": 3, "disagree": 0, "too_close_to_tell": 3}}}, "barrier_eV": {"count": 3, "mean": {"r²SCAN": 1.08, "PBEsol": 1.2, "RPBE": 0.96}, "r²SCAN's_range": [0.45, 1.45], "r²SCAN's_standard_error": 0.32, "methods'_agreement_beyond_0.05_eV": {"on_each_member's_sign": {"agree": 3, "disagree": 0}, "on_each_pair's_order": {"agree": 2, "disagree": 0, "too_close_to_tell": 1}}}, "activation_over_the_host's_own_atom_eV": {"count": 1, "mean": {"r²SCAN": -0.71, "PBEsol": -0.71, "RPBE": -0.61}, "methods'_agreement_beyond_0.05_eV": {"on_each_member's_sign": {"agree": 1, "disagree": 0}}}}}, "hops": [{"hop": 1, "cell": 1, "between_sites_of": "W", "no_barrier": "From both sites the guest relaxed to within 1 Å of one place, so it makes no hop between them.", "no_binding": "The guest's places with and without the vacancy are 1.3 Å apart, so the difference between two sites might count as binding.", "substitution_energy_eV": {"r²SCAN": 1.34, "PBEsol": 1.3, "RPBE": 1.32}, "in_r²SCAN": {"with_no_vacancy": {"distance_from_the_site_Å": 0.2, "neighbours": {"N": {"count": 2, "shortest_Å": 2.18, "mean_Å": 2.18}, "Si": {"count": 1, "shortest_Å": 2.81, "mean_Å": 2.81}, "W": {"count": 4, "shortest_Å": 2.66, "mean_Å": 2.82}}, "charge_e": 0.96, "volume_Å³": 16.8, "moment_μB": 0.0}, "at_the_start": {"neighbours": {"Si": {"count": 3, "shortest_Å": 2.62, "mean_Å": 2.75}, "W": {"count": 4, "shortest_Å": 2.91, "mean_Å": 3.12}}, "charge_e": 0.62, "volume_Å³": 21.1, "moment_μB": 0.0, "atoms_near": "N 1.24 1.43 -1.72; Si 0.68 1.35 2.15; Si 0.82 -1.32 -2.24; N 0.84 2.55 1.06; Si 2.64 0.80 -0.88; W -2.39 -1.54 0.62; N -0.77 -2.78 0.64; W 2.50 -1.71 -0.45; W -1.41 -0.30 -2.85; N -2.06 2.19 1.24; N -2.33 1.55 -1.76; W -2.03 0.68 2.55; N -3.35 0.04 -0.01; N -2.21 -2.04 -1.51; N 2.69 -1.76 1.52; W 0.71 -3.46 -0.56"}}}, {"hop": 2, "cell": 1, "between_sites_of": "W", "barrier_eV": {"r²SCAN": 1.45, "PBEsol": 1.43, "RPBE": 1.24}, "end_over_start_eV": {"r²SCAN": 1.31, "PBEsol": 1.49, "RPBE": 1.12}, "substitution_energy_eV": {"r²SCAN": 1.54, "PBEsol": 1.67, "RPBE": 1.51}, "activation_over_the_host's_own_atom_eV": {"r²SCAN": -0.71, "PBEsol": -0.71, "RPBE": -0.61}, "log10_of_the_hop's_rate_per_s": {"100 °C": {"r²SCAN": -6.6, "PBEsol": -6.4, "RPBE": -3.8, "spread": 2.8}, "400 °C": {"r²SCAN": 2.3, "PBEsol": 2.5, "RPBE": 3.9, "spread": 1.6}}, "in_r²SCAN": {"with_no_vacancy": {"distance_from_the_site_Å": 0.4, "neighbours": {"N": {"count": 4, "shortest_Å": 2.11, "mean_Å": 2.22}, "W": {"count": 5, "shortest_Å": 2.8, "mean_Å": 3.13}}, "charge_e": 1.47, "volume_Å³": 14.8, "moment_μB": 0.0}, "at_the_start": {"neighbours": {"N": {"count": 4, "shortest_Å": 2.09, "mean_Å": 2.2}, "W": {"count": 6, "shortest_Å": 2.73, "mean_Å": 3.24}}, "charge_e": 1.6, "volume_Å³": 14.3, "moment_μB": 0.0, "cell's_moment_μB": 0.3, "atoms_near": "N -2.03 0.23 -0.45; N 0.14 -2.13 -0.44; N 0.30 1.28 -1.73; N 2.07 1.02 0.47; W 0.52 -0.42 2.64; N -1.57 -0.03 2.26; N 1.93 -1.55 1.54; Si 2.99 0.51 -0.94; W -0.06 -2.22 -2.29; N -1.26 -0.74 -2.86; Si 1.82 2.68 0.85; W -3.10 0.78 1.06; W 0.58 -3.04 1.35; W -1.41 1.27 -2.80; W -0.84 1.92 2.67; Si 3.05 -0.17 1.58; N 0.53 2.83 1.94"}, "at_the_top": {"neighbours": {"N": {"count": 3, "shortest_Å": 2.02, "mean_Å": 2.19}, "W": {"count": 5, "shortest_Å": 2.72, "mean_Å": 2.98}}, "volume_Å³": 16.1, "moment_μB": 0.0, "atoms_near": "N -1.20 1.36 -0.88; N 1.07 -1.59 -0.92; N -0.48 1.28 2.00; N -1.96 -1.45 -0.91; W 1.54 0.45 2.20; W 1.37 -2.25 1.06; N -0.90 -2.45 1.50; W -2.25 2.01 0.71; W 0.78 -1.27 -2.75; W -2.18 -0.11 -2.25; N 2.88 -0.79 1.11; N -0.43 0.24 -3.22; N 2.65 1.92 0.20"}, "moving_most_across_the_top": "the guest", "at_the_end": {"neighbours": {"N": {"count": 5, "shortest_Å": 2.1, "mean_Å": 2.31}, "W": {"count": 8, "shortest_Å": 2.84, "mean_Å": 3.08}}, "charge_e": 1.4, "volume_Å³": 14.8, "moment_μB": 0.0}, "jump_Å": 2.06, "neighbours_left_behind": 4, "other_atoms_that_moved_over_1_Å": [], "band": [[0.0, 0.0], [0.0, 0.02], [0.1, 0.1], [0.1, 0.31], [0.3, 0.5], [0.5, 0.78], [0.7, 1.02], [1.0, 1.31], [1.4, 1.46], [1.8, 1.35], [2.1, 1.31]], "moved_with_spin": false, "rise_in_the_cell's_pressure_from_start_to_top_GPa": 0.3, "estimated_change_at_a_relaxed_volume_eV": {"barrier": -0.02}}}, {"hop": 3, "cell": 2, "between_sites_of": "W", "no_binding": "Beside the vacancy the guest led to an arrangement that is lower for the host's own atom too, and that gain would count as binding.", "doubts": ["Some of these results are doubtful; see the notes after them."], "barrier_eV": {"r²SCAN": 0.45, "PBEsol": 0.76, "RPBE": 0.42}, "end_over_start_eV": {"r²SCAN": -0.2, "PBEsol": -0.01, "RPBE": -0.17}, "substitution_energy_eV": {"r²SCAN": 1.69, "PBEsol": 1.65, "RPBE": 1.68}, "log10_of_the_hop's_rate_per_s": {"100 °C": {"r²SCAN": 6.8, "PBEsol": 2.6, "RPBE": 7.2, "spread": 4.6}, "400 °C": {"r²SCAN": 9.8, "PBEsol": 7.4, "RPBE": 10.0, "spread": 2.6}}, "host_settled_by_eV": {"r²SCAN": 0.35}, "in_r²SCAN": {"with_no_vacancy": {"distance_from_the_site_Å": 0.3, "neighbours": {"N": {"count": 3, "shortest_Å": 2.16, "mean_Å": 2.23}, "Si": {"count": 2, "shortest_Å": 2.64, "mean_Å": 2.7}, "W": {"count": 5, "shortest_Å": 2.77, "mean_Å": 2.95}}, "charge_e": null, "moment_μB": 0.0, "cell's_moment_μB": 0.4}, "at_the_start": {"neighbours": {"N": {"count": 3, "shortest_Å": 2.06, "mean_Å": 2.26}, "Si": {"count": 2, "shortest_Å": 2.65, "mean_Å": 2.75}, "W": {"count": 5, "shortest_Å": 2.73, "mean_Å": 3.12}}, "charge_e": null, "moment_μB": 0.0, "atoms_near": "N 1.41 -1.17 0.95; N -0.21 -1.61 -1.48; N 0.12 0.87 -2.35; Si -1.36 2.17 0.69; W -2.52 -0.28 1.01; N 1.31 1.36 2.13; Si 0.65 -0.77 -2.67; W 0.18 2.62 -1.41; Si -1.89 -1.86 -1.61; N -2.37 -2.14 0.07; W 1.85 2.54 0.69; W 2.77 -1.58 -0.43; W 2.85 -0.05 1.93; N 2.37 -1.06 -2.35; N 2.22 2.45 -1.38"}, "at_the_top": {"neighbours": {"N": {"count": 2, "shortest_Å": 2.07, "mean_Å": 2.08}, "Si": {"count": 1, "shortest_Å": 2.61, "mean_Å": 2.61}, "W": {"count": 4, "shortest_Å": 2.6, "mean_Å": 3.04}}, "charge_e": 1.02, "volume_Å³": 19.3, "moment_μB": 0.0, "atoms_near": "N 1.55 -1.37 -0.18; N 1.41 1.06 1.10; W -2.48 -0.73 -0.24; Si -0.99 2.35 -0.55; W 1.90 2.32 -0.41; W 3.05 -0.30 0.81; N -0.14 -1.96 -2.57; W 0.37 2.92 1.64; N 0.11 0.66 -3.36; N -1.08 -1.07 3.15; W 1.75 -2.92 0.95; N -2.35 -2.44 -1.11; W -2.70 1.57 1.72; W 0.29 2.45 -2.62"}, "moving_most_across_the_top": "the guest", "at_the_end": {"neighbours": {"N": {"count": 3, "shortest_Å": 2.12, "mean_Å": 2.28}, "W": {"count": 5, "shortest_Å": 2.69, "mean_Å": 3.02}}, "charge_e": 0.96, "volume_Å³": 18.8, "moment_μB": 0.0}, "jump_Å": 2.28, "neighbours_left_behind": 7, "other_atoms_that_moved_over_1_Å": [], "band": [[0.0, 0.0], [0.0, 0.05], [0.5, 0.31], [1.1, 0.45], [1.7, 0.32], [2.1, -0.01], [2.3, -0.18]], "other_bands'_tops_eV": ["0.45"], "moved_with_spin": false, "rise_in_the_cell's_pressure_from_start_to_top_GPa": 1.46, "estimated_change_at_a_relaxed_volume_eV": {"barrier": -0.16}}, "notes_on_the_results": {"doubts": ["The host settled by 0.3 eV around this guest, so its cell is no longer quite the one that other guests met."]}}, {"hop": 4, "cell": 3, "between_sites_of": "W", "no_binding": "Beside the vacancy the guest led to an arrangement that is lower for the host's own atom too, and that gain would count as binding.", "barrier_eV": {"r²SCAN": 1.34, "PBEsol": 1.4, "RPBE": 1.22}, "end_over_start_eV": {"r²SCAN": 0.7, "PBEsol": 0.74, "RPBE": 0.71}, "substitution_energy_eV": {"r²SCAN": 1.71, "PBEsol": 1.71, "RPBE": 1.76}, "log10_of_the_hop's_rate_per_s": {"100 °C": {"r²SCAN": -5.2, "PBEsol": -6.0, "RPBE": -3.6, "spread": 2.4}, "400 °C": {"r²SCAN": 3.1, "PBEsol": 2.7, "RPBE": 4.0, "spread": 1.3}}, "in_r²SCAN": {"with_no_vacancy": {"distance_from_the_site_Å": 0.2, "neighbours": {"N": {"count": 3, "shortest_Å": 2.04, "mean_Å": 2.17}, "Si": {"count": 1, "shortest_Å": 2.88, "mean_Å": 2.88}, "W": {"count": 5, "shortest_Å": 2.73, "mean_Å": 2.91}}, "charge_e": 1.24, "volume_Å³": 14.6, "moment_μB": 0.0}, "at_the_start": {"neighbours": {"N": {"count": 4, "shortest_Å": 2.05, "mean_Å": 2.18}, "W": {"count": 4, "shortest_Å": 2.88, "mean_Å": 2.97}}, "charge_e": 1.55, "volume_Å³": 14.0, "moment_μB": 0.0, "atoms_near": "N 1.88 -0.82 0.08; N 0.48 1.94 0.54; N 0.06 0.18 -2.11; N 0.21 -1.49 1.97; W -1.43 -0.28 2.49; W -1.95 0.66 -2.02; W -2.74 -1.13 -0.14; Si -0.93 -2.82 0.32; Si -0.96 2.81 0.49; W 1.48 -2.63 0.82; N -2.09 1.93 1.53; Si 1.05 -0.92 -2.95; Si 1.99 2.66 0.62; Si 3.21 -0.82 -0.97"}, "at_the_top": {"neighbours": {"N": {"count": 3, "shortest_Å": 1.99, "mean_Å": 2.12}, "Si": {"count": 1, "shortest_Å": 2.86, "mean_Å": 2.86}, "W": {"count": 2, "shortest_Å": 2.64, "mean_Å": 2.93}}, "charge_e": 1.51, "volume_Å³": 16.5, "moment_μB": 0.0, "atoms_near": "N 1.25 -1.27 -0.90; N -0.17 1.86 -0.78; N -0.53 -2.09 0.96; W -2.09 -0.73 1.44; N 2.39 1.32 0.33; Si 1.35 2.48 -0.48; Si -1.71 2.51 -0.58; N -0.61 -0.22 -3.05; N 1.38 -0.67 2.73; N -2.72 1.53 0.49; W 0.74 -3.12 -0.24; Si 2.52 -1.23 -2.03; Si -1.57 -2.94 -1.15; N -1.95 0.87 2.88; W -0.21 0.09 3.58"}, "moving_most_across_the_top": "the guest", "at_the_end": {"neighbours": {"N": {"count": 5, "shortest_Å": 2.02, "mean_Å": 2.27}, "Si": {"count": 1, "shortest_Å": 2.82, "mean_Å": 2.82}, "W": {"count": 3, "shortest_Å": 2.83, "mean_Å": 3.03}}, "charge_e": 1.61, "volume_Å³": 14.9, "moment_μB": 0.0}, "jump_Å": 2.01, "neighbours_left_behind": 3, "other_atoms_that_moved_over_1_Å": [], "band": [[0.0, 0.0], [0.2, 0.15], [0.7, 0.87], [1.3, 1.44], [1.8, 1.2], [2.0, 0.93], [2.0, 0.85]], "moved_with_spin": false, "rise_in_the_cell's_pressure_from_start_to_top_GPa": 0.92, "estimated_change_at_a_relaxed_volume_eV": {"barrier": 0.0}}}], "run_times": ["r²SCAN relaxations and elastic bands in our DFT code, for a hop into a vacancy, 4 runs (111 atoms): 37 to 59 s each on one H200.", "searches for lower electronic states, and single points in r²SCAN, PBEsol and RPBE, in our DFT code, 6 runs (111 to 112 atoms): 36 to 115 s each on one H200.", "a search for paths on the learned potential PET-MAD-S 1.6, 4 runs (111 atoms): 358 to 420 s each on 4 vCPUs (Intel Xeon).", "r²SCAN relaxations and elastic bands in our DFT code, for a hop into a vacancy, 4 runs (111 atoms): 15 to 72 s each on one H100.", "searches for lower electronic states, and single points in r²SCAN, PBEsol and RPBE, in our DFT code, 10 runs (111 to 112 atoms): 32 to 91 s each on one H100.", "r²SCAN relaxations in our DFT code, of a guest on the host's site, 4 runs (112 atoms): 302 to 518 s each on 8 vCPUs (Intel Xeon).", "r²SCAN relaxation of an element's crystal in our DFT code, 2 runs (1 to 2 atoms): 9 to 33 s each on 8 vCPUs (AMD EPYC).", "PBEsol relaxation of an element's crystal in our DFT code, 2 runs (1 to 2 atoms): 7 to 26 s each on 8 vCPUs (AMD EPYC).", "RPBE relaxation of an element's crystal in our DFT code, 2 runs (1 to 2 atoms): 8 to 28 s each on 8 vCPUs (AMD EPYC)."]}